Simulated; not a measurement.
{"material": "amorphous SiO₂/largely crystalline HfO₂ with an oxide layer of 75% Zr and 25% Ce", "family": "dipole layers between amorphous silica and largely crystalline hafnia", "design": {"dopant": "Ce", "codopant": "Zr", "share": 75}, "added_cations_1e14_per_cm2": {"Ce": 1.81, "Zr": 5.44}, "method": "Learned potentials made this structure. NEP89 quenched the two films, and PET-MAD relaxed them, and then, with every mass set to 25 u, melted the middle of the stack at 5000 K, held it at 3200 K for 4.5 ps, cooled it to 1400 K in 9 ps and then to 100 K, and relaxed it. r²SCAN at 500 eV (PAW, Γ point, dipole correction) then relaxed it for up to 12 steps, towards 0.12 eV/Å. Atoms tagged 0 stayed where the potentials put them, and those tagged 2 moved as one body. The undoped stacks' and crystalline oxides' values were calculated beforehand in the DFT code, with the same PAW files. A threshold shift is the vacuum step of a blank, which is the same stack with a layer of HfO₂, less this stack's.", "check_against_measurements": "This method missed its check: for six elements, differences between mean shifts were 0.32 V off, where 0.25 was allowed and predicting no change gives 0.44. That supports a large change's direction, and not its size. The other quantities are unchecked. No measured shift was compared for Ce. No measured shift was compared for Zr.", "limits": "There is no silicon channel, gate metal or fixed charge, and the layer was put at the interface by hand. The potentials have no explicit long-range electrostatics. PET-MAD's energies favour large dipoles more than r²SCAN's do, so it probably exaggerates differences between layers. The slab's free faces can set its gap. The melt's height is fixed by an assumed volume for each oxide, which the added thickness mostly repeats.", "note": "This is one small glass. Its step scatters from glass to glass by 0.6 to 1.2 V, depending on the layer, so only the mean of many is a prediction. A state's shares are as the DFT code divides it among the atoms, and another division would give other shares.", "zero_of_the_shifts": "The blank only adds HfO₂ to HfO₂, which should shift nothing, yet its vacuum step lies 0.26 ± 0.05 V from that of the stack with no layer, for an unknown cause. So the zero of these shifts is unsure by about that much, and those from the blank were mostly more negative than the measured ones.", "threshold_shift_of_all_cells_V": {"mean": -0.289, "standard_error": 0.06, "cells": 124, "mean_from_the_stack_with_no_layer": -0.02}, "r2SCAN": {"vacuum_step_hafnia_less_silica_eV": -1.338, "slab_gap_eV": 1.709, "highest_filled_state_shares": {"Si": 0.0, "O": 0.95, "Hf": 0.03, "Zr": 0.01, "Ce": 0.01}, "lowest_empty_state_shares": {"Si": 0.0, "O": 0.04, "Hf": 0.0, "Zr": 0.0, "Ce": 0.95}, "threshold_shift_V": -0.574, "largest_force_left_eV_per_angstrom": 0.119, "dopants": {"Ce": {"effective_coordination_number": 4.78, "oxygen_bond_angstrom": 2.227, "share_of_its_oxygens_on_Si": 0.36, "share_of_its_oxygens_on_Hf": 0.36}, "Zr": {"effective_coordination_number": 4.95, "oxygen_bond_angstrom": 2.07, "share_of_its_oxygens_on_Si": 0.37, "share_of_its_oxygens_on_Hf": 0.52}}, "Si_O_Si_bridges": 42, "oxygens_on_one_Si": 12, "O_O_bonds": 0}, "structure_from_the_learned_potentials": {"cell_angstrom": [10.5, 10.5, 29.0], "elements": "Si Si O O O O Si Si O Si Si Si O O Si O O O O O Si Si Si O Si Si O O Si Si O Si O O O O O Si Si O O O O O O O O O O O Si O Si O O O Si O O O Si O O O O O O O O Si Si O O O O O O O O Hf Hf O Hf Hf O O Hf O O Hf Hf O O O Hf O O O O O O O Hf O O Hf Hf Hf Hf O O Hf Hf O O O Hf Hf O O O O O O Hf O O Hf Hf O O O O Hf O O Hf O O O Hf O Hf O O O O O O Zr O O O O O Ce O Zr O Zr Zr O O O Ce Zr Zr O", "tags": "010100010111011111010101011000001110111100011011101101011010000110011010122222112222222112211212121211111112222112212221112122121212211111221111111111111111111111111111", "positions_angstrom": [[0.085, 1.847, 6.153], [1.016, 8.1, 9.154], [5.733, 1.923, 8.815], [0.515, 2.416, 11.76], [9.48, 2.924, 5.522], [9.494, 8.159, 6.093], [8.336, 3.964, 6.148], [0.568, 9.36, 11.992], [6.788, 7.422, 5.863], [5.03, 2.64, 12.272], [6.79, 1.784, 10.077], [4.271, 2.559, 15.003], [6.843, 3.628, 5.574], [3.715, 5.916, 10.678], [4.594, 7.225, 10.989], [5.003, 2.084, 16.359], [9.943, 4.751, 12.313], [8.55, 9.052, 9.84], [8.656, 5.58, 6.044], [3.119, 6.069, 16.56], [0.212, 9.227, 6.444], [0.198, 3.867, 11.156], [4.4, 2.756, 8.42], [0.849, 3.614, 14.289], [8.275, 7.118, 6.525], [8.808, 7.467, 9.57], [1.135, 8.856, 10.564], [4.267, 8.167, 5.081], [3.259, 9.254, 5.832], [3.869, 7.798, 8.2], [1.657, 8.867, 5.72], [5.261, 3.991, 5.835], [9.592, 10.129, 11.891], [0.36, 8.078, 12.974], [4.021, 8.358, 11.977], [4.216, 2.88, 5.21], [5.917, 6.594, 11.68], [8.152, 9.803, 11.209], [10.146, 4.671, 13.918], [3.562, 3.434, 9.586], [1.594, 2.156, 5.604], [10.28, 0.24, 5.957], [2.362, 7.375, 8.628], [4.806, 7.921, 9.518], [6.24, 0.385, 14.446], [8.092, 7.309, 8.145], [6.986, 0.414, 10.959], [4.507, 1.133, 12.067], [8.285, 1.792, 9.434], [3.715, 9.208, 7.402], [0.351, 7.696, 14.56], [8.325, 6.724, 10.926], [5.203, 6.975, 5.76], [7.719, 6.779, 13.678], [8.313, 3.641, 7.729], [7.252, 8.806, 12.172], [7.347, 7.136, 12.172], [0.012, 2.103, 7.754], [10.342, 7.001, 9.333], [4.516, 6.73, 7.2], [3.172, 1.799, 5.881], [5.078, 5.465, 5.135], [3.427, 1.845, 7.492], [1.58, 4.634, 10.855], [9.914, 3.738, 9.757], [3.462, 0.288, 5.324], [4.916, 3.97, 7.447], [7.334, 9.326, 16.398], [6.264, 2.878, 11.201], [9.313, 2.744, 8.622], [3.157, 4.43, 10.79], [0.502, 9.185, 8.062], [0.772, 2.634, 16.787], [4.333, 4.242, 22.106], [1.856, 2.486, 23.864], [4.665, 5.991, 23.918], [9.915, 2.484, 23.918], [1.857, 5.989, 23.864], [5.602, 0.634, 18.213], [9.507, 6.076, 18.584], [3.222, 9.488, 22.391], [7.105, 9.49, 23.862], [5.81, 7.737, 23.492], [0.559, 4.234, 23.493], [4.333, 0.739, 22.107], [1.805, 7.739, 21.905], [0.558, 7.735, 23.492], [3.232, 4.076, 18.169], [8.07, 2.287, 16.427], [0.561, 0.734, 23.493], [8.473, 9.487, 22.39], [5.207, 8.104, 14.723], [5.705, 5.813, 19.608], [9.585, 0.736, 22.106], [4.369, 2.408, 18.542], [7.056, 7.735, 21.905], [2.979, 9.537, 20.263], [1.856, 9.487, 23.864], [8.206, 9.545, 20.326], [7.107, 5.99, 23.865], [5.381, 2.922, 13.85], [0.409, 9.532, 20.113], [7.031, 4.073, 19.781], [3.374, 3.818, 15.38], [5.943, 3.865, 17.974], [1.586, 7.762, 19.74], [1.733, 4.423, 19.711], [3.222, 5.991, 22.391], [5.808, 0.737, 23.493], [4.664, 9.488, 23.917], [7.103, 2.487, 23.862], [4.165, 9.516, 18.55], [9.418, 9.381, 18.723], [9.916, 5.985, 23.915], [1.805, 4.238, 21.908], [2.533, 8.416, 18.034], [8.472, 2.485, 22.392], [8.473, 5.986, 22.39], [4.662, 2.491, 23.919], [5.69, 9.355, 19.956], [2.957, 2.509, 20.239], [0.504, 0.724, 14.789], [9.583, 4.233, 22.107], [8.202, 2.399, 20.232], [3.223, 2.49, 22.39], [7.055, 0.737, 21.906], [0.247, 0.38, 18.013], [5.808, 4.239, 23.494], [9.672, 2.247, 17.97], [7.053, 4.239, 21.908], [8.174, 5.876, 20.232], [1.805, 0.74, 21.906], [9.584, 7.736, 22.103], [6.652, 7.588, 19.829], [8.066, 7.75, 18.474], [2.921, 6.071, 20.123], [6.906, 0.693, 19.851], [0.446, 2.557, 19.573], [4.334, 7.74, 22.104], [9.915, 9.485, 23.917], [1.538, 0.815, 19.832], [0.392, 5.998, 20.128], [4.746, 5.605, 17.76], [8.255, 0.61, 18.278], [5.675, 2.439, 20.059], [3.868, 9.869, 16.409], [1.671, 10.386, 12.53], [3.189, 1.405, 14.514], [9.525, 8.21, 15.29], [1.67, 4.408, 16.184], [3.742, 3.65, 12.092], [2.936, 0.852, 18.31], [0.71, 4.986, 17.91], [1.742, 8.332, 15.205], [8.661, 6.044, 16.625], [5.0, 9.831, 13.213], [8.574, 4.102, 18.259], [6.742, 0.711, 16.374], [0.43, 6.0, 14.654], [7.573, 7.531, 15.586], [7.617, 4.346, 16.301], [6.125, 5.782, 16.223], [5.026, 7.695, 17.881], [8.781, 4.286, 14.66], [1.754, 0.209, 16.295], [3.646, 7.909, 15.951], [1.454, 1.682, 13.345], [0.075, 7.775, 18.276]]}, "structure_after_r2SCAN": {"cell_angstrom": [10.5, 10.5, 29.0], "elements": "Si Si O O O O Si Si O Si Si Si O O Si O O O O O Si Si Si O Si Si O O Si Si O Si O O O O O Si Si O O O O O O O O O O O Si O Si O O O Si O O O Si O O O O O O O O Si Si O O O O O O O O Hf Hf O Hf Hf O O Hf O O Hf Hf O O O Hf O O O O O O O Hf O O Hf Hf Hf Hf O O Hf Hf O O O Hf Hf O O O O O O Hf O O Hf Hf O O O O Hf O O Hf O O O Hf O Hf O O O O O O Zr O O O O O Ce O Zr O Zr Zr O O O Ce Zr Zr O", "tags": "010100010111011111010101011000001110111100011011101101011010000110011010122222112222222112211212121211111112222112212221112122121212211111221111111111111111111111111111", "positions_angstrom": [[0.085, 1.847, 6.153], [1.009, 8.085, 9.138], [5.733, 1.923, 8.815], [0.532, 2.389, 11.73], [9.48, 2.924, 5.522], [9.494, 8.159, 6.093], [8.336, 3.964, 6.148], [0.582, 9.358, 11.975], [6.788, 7.422, 5.863], [5.057, 2.557, 12.234], [6.801, 1.751, 10.053], [4.423, 2.452, 14.961], [6.843, 3.628, 5.574], [3.765, 5.861, 10.709], [4.613, 7.193, 10.991], [5.17, 1.946, 16.291], [10.005, 4.744, 12.292], [8.604, 9.017, 9.846], [8.656, 5.58, 6.044], [3.233, 5.947, 16.517], [0.212, 9.227, 6.444], [0.225, 3.848, 11.133], [4.4, 2.756, 8.42], [1.004, 3.605, 14.226], [8.275, 7.118, 6.525], [8.831, 7.434, 9.555], [1.117, 8.817, 10.555], [4.267, 8.167, 5.081], [3.259, 9.254, 5.832], [3.869, 7.798, 8.2], [1.657, 8.867, 5.72], [5.261, 3.991, 5.835], [9.615, 10.142, 11.885], [0.366, 8.095, 12.977], [4.022, 8.312, 11.98], [4.216, 2.88, 5.21], [5.949, 6.597, 11.687], [8.192, 9.783, 11.196], [10.264, 4.64, 13.882], [3.577, 3.406, 9.602], [1.594, 2.156, 5.604], [10.28, 0.24, 5.957], [2.362, 7.375, 8.628], [4.804, 7.901, 9.524], [6.399, 0.316, 14.364], [8.092, 7.309, 8.145], [7.008, 0.369, 10.926], [4.515, 1.06, 12.04], [8.296, 1.773, 9.42], [3.715, 9.208, 7.402], [0.411, 7.664, 14.546], [8.351, 6.676, 10.902], [5.203, 6.975, 5.76], [7.811, 6.718, 13.65], [8.313, 3.641, 7.729], [7.315, 8.767, 12.162], [7.399, 7.096, 12.158], [0.012, 2.103, 7.754], [10.356, 6.963, 9.29], [4.516, 6.73, 7.2], [3.172, 1.799, 5.881], [5.078, 5.465, 5.135], [3.427, 1.845, 7.492], [1.612, 4.609, 10.843], [9.914, 3.739, 9.752], [3.462, 0.288, 5.324], [4.916, 3.97, 7.447], [7.334, 9.182, 16.358], [6.281, 2.837, 11.178], [9.313, 2.744, 8.622], [3.182, 4.389, 10.811], [0.502, 9.185, 8.062], [0.997, 2.471, 16.706], [4.542, 4.074, 22.008], [2.066, 2.319, 23.766], [4.875, 5.824, 23.82], [10.125, 2.317, 23.82], [2.066, 5.822, 23.766], [5.784, 0.503, 18.142], [9.687, 5.922, 18.494], [3.432, 9.321, 22.293], [7.315, 9.323, 23.764], [6.02, 7.57, 23.394], [0.768, 4.066, 23.395], [4.542, 0.572, 22.009], [2.014, 7.572, 21.807], [0.767, 7.568, 23.394], [3.398, 3.923, 18.096], [8.257, 2.154, 16.356], [0.771, 0.567, 23.395], [8.683, 9.32, 22.292], [5.271, 7.984, 14.655], [5.914, 5.672, 19.512], [9.795, 0.569, 22.008], [4.558, 2.264, 18.482], [7.265, 7.568, 21.807], [3.188, 9.382, 20.163], [2.066, 9.319, 23.766], [8.41, 9.373, 20.224], [7.316, 5.823, 23.767], [5.491, 2.828, 13.787], [0.61, 9.371, 20.02], [7.222, 3.918, 19.693], [3.572, 3.735, 15.35], [6.104, 3.725, 17.904], [1.79, 7.597, 19.645], [1.909, 4.259, 19.628], [3.431, 5.824, 22.293], [6.017, 0.57, 23.395], [4.874, 9.32, 23.819], [7.312, 2.319, 23.764], [4.369, 9.373, 18.457], [9.629, 9.221, 18.629], [10.125, 5.818, 23.817], [2.015, 4.071, 21.81], [2.729, 8.268, 17.945], [8.682, 2.317, 22.294], [8.682, 5.818, 22.292], [4.872, 2.324, 23.821], [5.889, 9.202, 19.857], [3.164, 2.339, 20.153], [0.655, 0.713, 14.69], [9.792, 4.066, 22.009], [8.413, 2.236, 20.133], [3.432, 2.323, 22.292], [7.264, 0.57, 21.808], [0.449, 0.237, 17.929], [6.017, 4.072, 23.396], [9.86, 2.101, 17.89], [7.262, 4.072, 21.81], [8.372, 5.733, 20.139], [2.015, 0.573, 21.808], [9.793, 7.569, 22.005], [6.862, 7.445, 19.736], [8.252, 7.615, 18.356], [3.128, 5.911, 20.009], [7.115, 0.537, 19.755], [0.653, 2.405, 19.482], [4.543, 7.572, 22.006], [10.125, 9.318, 23.819], [1.739, 0.651, 19.736], [0.59, 5.83, 20.042], [4.896, 5.468, 17.7], [8.456, 0.447, 18.176], [5.885, 2.286, 19.986], [3.992, 9.758, 16.299], [1.72, 10.377, 12.452], [3.302, 1.334, 14.491], [9.607, 8.147, 15.34], [1.848, 4.292, 16.123], [3.745, 3.563, 12.103], [3.122, 0.712, 18.22], [0.864, 4.803, 17.833], [1.822, 8.284, 15.162], [8.806, 5.891, 16.574], [5.107, 9.743, 13.178], [8.757, 3.942, 18.187], [6.907, 0.594, 16.281], [0.509, 5.979, 14.595], [7.657, 7.399, 15.584], [7.766, 4.206, 16.245], [6.27, 5.646, 16.163], [5.184, 7.553, 17.782], [8.921, 4.173, 14.61], [1.918, 0.158, 16.183], [3.724, 7.78, 15.893], [1.598, 1.676, 13.241], [0.275, 7.605, 18.2]]}, "run_times": ["melt and quench of 2 cells with the learned potential PET-MAD, 64 runs (168 atoms): 2,177 to 7,781 s each on 4 vCPUs (AMD EPYC, Intel Xeon).", "r²SCAN relaxation, 128 runs (168 atoms): 385 to 3,536 s each on 16 vCPUs (AMD EPYC, Intel Xeon).", "HSE06 single point, 4 runs (168 atoms): 550 to 2,776 s each on 16 vCPUs (AMD EPYC, Intel Xeon)."]}